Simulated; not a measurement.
{"material": "amorphous Si₀.₇Ga₀.₃O₁.₁₃N₀.₄₈ on 4H-SiC", "family": "amorphous insulators on GaN and silicon carbide", "design": {"channel": "4H-SiC", "host": "Si", "guest": "Ga", "share": 0.3, "nitrogen": 0.3}, "what": "one periodic stack of amorphous Si₀.₇Ga₀.₃O₁.₁₃N₀.₄₈ and 4H-SiC(0001), with two interfaces", "formula": "Ga14C120H24N26O60Si153", "method": "Quenched from the melt with the learned potential PET-MAD, and partly relaxed in r²SCAN with the channel's inner planes held. The barriers use this stack's line-up, HSE06 edges for the channel, and dielectric-dependent PBE0 edges for the vibrating glass. The channel is two mirrored halves, whose backs are capped with hydrogen and face each other across a gap.", "check_against_measurements": {"summary": "Barriers for holes were compared with 18 photoemission values from three groups, mostly of simple oxides on GaN. A change of insulator within one group's values was 0.63 eV off, against 1.03 eV for predicting no change, but among the metal oxides alone it was hardly better than predicting no change. Barriers for electrons failed the same check (1.6 eV off, no better than no change), and oxynitrides, the interface's own dipole and the other properties are unchecked.", "properties": {"barrier for holes": {"bar": "missed, with an error in a change of 0.63 eV, where 0.5 was allowed and predicting no change gives 1.03", "least_change_taken_as_resolved": "0.65 eV"}}, "failed": {"barrier for electrons": "an error in a change of 1.63 eV, against a bar of 0.50 and 1.60 for predicting no change"}}, "known_limit": "Against 12 measured cases on GaN and SiC, ten of this method's conduction edges were within about 0.8 eV, as often high as low. MgO's was about 3 eV too low, and that of an oxide of Al and Ti 1.5 eV too high. So a change in the barrier for electrons between insulators was no better than predicting none.", "caveats": ["By our own rule, a cell is partly crystallised if its cations' strongest Bragg peak is over half a perfect crystal's. Glassy ones have 0.15 to 0.4 of it, and some lie between.", "The hybrid's gaps of these glasses can miss those of real films by about 2 eV either way. Silica's is 9.9 eV against a measured 8.9 (Afanas'ev and Stesmans, 2000), and MgO's barriers on GaN are 2.3 eV for holes and 0.1 for electrons, against a measured 1.2 and 2.8 (Supardan and colleagues, 2019)."], "against_photoemission": "This very pair wasn't compared. In the check's SiO₂ on 4H-SiC, the insulator's conduction edge over the channel's valence edge is 0.13 eV above one group's measured value, and the barrier for holes is 0.88 eV above one group's measured value. Nitrogen moves the valence edge, and this design may miss by another amount.", "quench_ps": 13.8, "partly_crystallised": false, "strongest_bragg_peak_of_the_cations": 0.205, "barriers_ev": {"electrons": 1.761, "holes": 1.092}, "r2scan_gap_at_one_k_point_ev": 1.512, "largest_force_left_ev_angstrom": 0.12, "structure_from_learned_potential": {"lattice_angstrom": [[9.228, 5.328, 0.0], [-9.228, 5.328, 0.0], [0.0, 0.0, 47.287]], "sites_fractional": [["Si", 0.0004, 0.5081, 0.5788], ["Si", 0.1624, 0.8393, 0.5768], ["Si", 0.991, 0.0038, 0.5789], ["Si", 0.1644, 0.3411, 0.5798], ["Si", 0.3279, 0.6745, 0.58], ["Si", 0.3233, 0.166, 0.5786], ["Si", 0.4963, 0.5005, 0.5765], ["Si", 0.6656, 0.828, 0.5809], ["Si", 0.5026, 0.0087, 0.5837], ["Si", 0.6723, 0.3393, 0.5793], ["Si", 0.8301, 0.6669, 0.5789], ["Si", 0.8338, 0.1681, 0.5802], ["C", 0.1651, 0.6721, 0.5649], ["C", 0.3357, 0.0041, 0.5666], ["C", 0.1601, 0.1718, 0.5656], ["C", 0.3307, 0.5066, 0.5664], ["C", 0.5009, 0.8386, 0.5696], ["C", 0.498, 0.332, 0.5669], ["C", 0.6644, 0.6663, 0.5653], ["C", 0.8256, 0.9991, 0.5663], ["C", 0.6667, 0.169, 0.5679], ["C", 0.8338, 0.5043, 0.565], ["C", 0.9946, 0.838, 0.5655], ["C", 0.9972, 0.3373, 0.5668], ["Si", 0.1663, 0.6673, 0.5256], ["Si", 0.3349, 0.0008, 0.5265], ["Si", 0.1652, 0.1676, 0.526], ["Si", 0.3323, 0.5013, 0.5261], ["Si", 0.5004, 0.8349, 0.5274], ["Si", 0.4999, 0.3326, 0.5263], ["Si", 0.6668, 0.6671, 0.5257], ["Si", 0.8318, 0.9995, 0.5263], ["Si", 0.6663, 0.1664, 0.5269], ["Si", 0.8336, 0.5008, 0.5257], ["Si", 0.9988, 0.8341, 0.5259], ["Si", 0.9992, 0.3336, 0.5265], ["C", 0.1667, 0.5, 0.5131], ["C", 0.3333, 0.8333, 0.5131], ["C", 0.1667, 1.0, 0.5131], ["C", 0.3333, 0.3333, 0.5131], ["C", 0.5, 0.6667, 0.5131], ["C", 0.5, 0.1667, 0.5131], ["C", 0.6667, 0.5, 0.5131], ["C", 0.8333, 0.8333, 0.5131], ["C", 0.6667, 1.0, 0.5131], ["C", 0.8333, 0.3333, 0.5131], ["C", 0.0, 0.6667, 0.5131], ["C", 0.0, 0.1667, 0.5131], ["Si", 0.1667, 0.5, 0.473], ["Si", 0.3333, 0.8333, 0.473], ["Si", 0.1667, 1.0, 0.473], ["Si", 0.3333, 0.3333, 0.473], ["Si", 0.5, 0.6667, 0.473], ["Si", 0.5, 0.1667, 0.473], ["Si", 0.6667, 0.5, 0.473], ["Si", 0.8333, 0.8333, 0.473], ["Si", 0.6667, 1.0, 0.473], ["Si", 0.8333, 0.3333, 0.473], ["Si", 0.0, 0.6667, 0.473], ["Si", 0.0, 0.1667, 0.473], ["C", 0.1667, 0.6667, 0.4597], ["C", 0.3333, 0.0, 0.4597], ["C", 0.1667, 0.1667, 0.4597], ["C", 0.3333, 0.5, 0.4597], ["C", 0.5, 0.8333, 0.4597], ["C", 0.5, 0.3333, 0.4597], ["C", 0.6667, 0.6667, 0.4597], ["C", 0.8333, 0.0, 0.4597], ["C", 0.6667, 0.1667, 0.4597], ["C", 0.8333, 0.5, 0.4597], ["C", 0.0, 0.8333, 0.4597], ["C", 0.0, 0.3333, 0.4597], ["Si", 0.1667, 0.6667, 0.4198], ["Si", 0.3333, 0.0, 0.4198], ["Si", 0.1667, 0.1667, 0.4198], ["Si", 0.3333, 0.5, 0.4198], ["Si", 0.5, 0.8333, 0.4198], ["Si", 0.5, 0.3333, 0.4198], ["Si", 0.6667, 0.6667, 0.4198], ["Si", 0.8333, 0.0, 0.4198], ["Si", 0.6667, 0.1667, 0.4198], ["Si", 0.8333, 0.5, 0.4198], ["Si", 0.0, 0.8333, 0.4198], ["Si", 0.0, 0.3333, 0.4198], ["C", 1.0, 0.5, 0.4066], ["C", 0.1667, 0.8333, 0.4066], ["C", 0.0, 0.0, 0.4066], ["C", 0.1667, 0.3333, 0.4066], ["C", 0.3333, 0.6667, 0.4066], ["C", 0.3333, 0.1667, 0.4066], ["C", 0.5, 0.5, 0.4066], ["C", 0.6667, 0.8333, 0.4066], ["C", 0.5, 1.0, 0.4066], ["C", 0.6667, 0.3333, 0.4066], ["C", 0.8333, 0.6667, 0.4066], ["C", 0.8333, 0.1667, 0.4066], ["Si", 1.0, 0.5, 0.3665], ["Si", 0.1667, 0.8333, 0.3665], ["Si", 0.0, 0.0, 0.3665], ["Si", 0.1667, 0.3333, 0.3665], ["Si", 0.3333, 0.6667, 0.3665], ["Si", 0.3333, 0.1667, 0.3665], ["Si", 0.5, 0.5, 0.3665], ["Si", 0.6667, 0.8333, 0.3665], ["Si", 0.5, 1.0, 0.3665], ["Si", 0.6667, 0.3333, 0.3665], ["Si", 0.8333, 0.6667, 0.3665], ["Si", 0.8333, 0.1667, 0.3665], ["C", 0.1667, 0.6667, 0.3532], ["C", 0.3333, 0.0, 0.3532], ["C", 0.1667, 0.1667, 0.3532], ["C", 0.3333, 0.5, 0.3532], ["C", 0.5, 0.8333, 0.3532], ["C", 0.5, 0.3333, 0.3532], ["C", 0.6667, 0.6667, 0.3532], ["C", 0.8333, 0.0, 0.3532], ["C", 0.6667, 0.1667, 0.3532], ["C", 0.8333, 0.5, 0.3532], ["C", 0.0, 0.8333, 0.3532], ["C", 0.0, 0.3333, 0.3532], ["H", 0.1667, 0.6667, 0.3306], ["H", 0.3333, 0.0, 0.3306], ["H", 0.1667, 0.1667, 0.3306], ["H", 0.3333, 0.5, 0.3306], ["H", 0.5, 0.8333, 0.3306], ["H", 0.5, 0.3333, 0.3306], ["H", 0.6667, 0.6667, 0.3306], ["H", 0.8333, 0.0, 0.3306], ["H", 0.6667, 0.1667, 0.3306], ["H", 0.8333, 0.5, 0.3306], ["H", 0.0, 0.8333, 0.3306], ["H", 0.0, 0.3333, 0.3306], ["Si", 0.0022, 0.5038, 0.0013], ["Si", 0.1658, 0.8305, 0.9991], ["Si", 0.9952, 0.9929, 0.9984], ["Si", 0.171, 0.3416, 0.9998], ["Si", 0.3362, 0.6699, 0.0012], ["Si", 0.3366, 0.1673, 0.9959], ["Si", 0.5012, 0.5018, 0.0003], ["Si", 0.6666, 0.833, 0.0013], ["Si", 0.5036, 0.001, 0.999], ["Si", 0.6735, 0.3348, 0.9992], ["Si", 0.831, 0.6673, 0.0005], ["Si", 0.8427, 0.1694, 0.0006], ["C", 0.1692, 0.6679, 0.0138], ["C", 0.3343, 0.0016, 0.0113], ["C", 0.1668, 0.1672, 0.0095], ["C", 0.3358, 0.5021, 0.0142], ["C", 0.5015, 0.8353, 0.0135], ["C", 0.5021, 0.3327, 0.0111], ["C", 0.6655, 0.666, 0.0141], ["C", 0.8349, 0.9995, 0.0137], ["C", 0.6717, 0.1677, 0.0124], ["C", 0.835, 0.5022, 0.0135], ["C", 0.0011, 0.8337, 0.0133], ["C", 0.0049, 0.3387, 0.0139], ["Si", 0.1671, 0.667, 0.0536], ["Si", 0.3333, 0.0008, 0.0523], ["Si", 0.1668, 0.1663, 0.052], ["Si", 0.3336, 0.5003, 0.0537], ["Si", 0.5002, 0.8339, 0.0534], ["Si", 0.5001, 0.3326, 0.0524], ["Si", 0.6664, 0.6663, 0.0536], ["Si", 0.8337, 0.9998, 0.0534], ["Si", 0.6675, 0.1667, 0.0528], ["Si", 0.8334, 0.5004, 0.0534], ["Si", 0.0003, 0.8338, 0.0531], ["Si", 0.0011, 0.3345, 0.0536], ["C", 0.1667, 0.5, 0.0664], ["C", 0.3333, 0.8333, 0.0664], ["C", 0.1667, 1.0, 0.0664], ["C", 0.3333, 0.3333, 0.0664], ["C", 0.5, 0.6667, 0.0664], ["C", 0.5, 0.1667, 0.0664], ["C", 0.6667, 0.5, 0.0664], ["C", 0.8333, 0.8333, 0.0664], ["C", 0.6667, 1.0, 0.0664], ["C", 0.8333, 0.3333, 0.0664], ["C", 0.0, 0.6667, 0.0664], ["C", 0.0, 0.1667, 0.0664], ["Si", 0.1667, 0.5, 0.1065], ["Si", 0.3333, 0.8333, 0.1065], ["Si", 0.1667, 1.0, 0.1065], ["Si", 0.3333, 0.3333, 0.1065], ["Si", 0.5, 0.6667, 0.1065], ["Si", 0.5, 0.1667, 0.1065], ["Si", 0.6667, 0.5, 0.1065], ["Si", 0.8333, 0.8333, 0.1065], ["Si", 0.6667, 1.0, 0.1065], ["Si", 0.8333, 0.3333, 0.1065], ["Si", 0.0, 0.6667, 0.1065], ["Si", 0.0, 0.1667, 0.1065], ["C", 0.1667, 0.6667, 0.1198], ["C", 0.3333, 0.0, 0.1198], ["C", 0.1667, 0.1667, 0.1198], ["C", 0.3333, 0.5, 0.1198], ["C", 0.5, 0.8333, 0.1198], ["C", 0.5, 0.3333, 0.1198], ["C", 0.6667, 0.6667, 0.1198], ["C", 0.8333, 0.0, 0.1198], ["C", 0.6667, 0.1667, 0.1198], ["C", 0.8333, 0.5, 0.1198], ["C", 0.0, 0.8333, 0.1198], ["C", 0.0, 0.3333, 0.1198], ["Si", 0.1667, 0.6667, 0.1597], ["Si", 0.3333, 0.0, 0.1597], ["Si", 0.1667, 0.1667, 0.1597], ["Si", 0.3333, 0.5, 0.1597], ["Si", 0.5, 0.8333, 0.1597], ["Si", 0.5, 0.3333, 0.1597], ["Si", 0.6667, 0.6667, 0.1597], ["Si", 0.8333, 0.0, 0.1597], ["Si", 0.6667, 0.1667, 0.1597], ["Si", 0.8333, 0.5, 0.1597], ["Si", 0.0, 0.8333, 0.1597], ["Si", 0.0, 0.3333, 0.1597], ["C", 1.0, 0.5, 0.1729], ["C", 0.1667, 0.8333, 0.1729], ["C", 0.0, 0.0, 0.1729], ["C", 0.1667, 0.3333, 0.1729], ["C", 0.3333, 0.6667, 0.1729], ["C", 0.3333, 0.1667, 0.1729], ["C", 0.5, 0.5, 0.1729], ["C", 0.6667, 0.8333, 0.1729], ["C", 0.5, 1.0, 0.1729], ["C", 0.6667, 0.3333, 0.1729], ["C", 0.8333, 0.6667, 0.1729], ["C", 0.8333, 0.1667, 0.1729], ["Si", 1.0, 0.5, 0.213], ["Si", 0.1667, 0.8333, 0.213], ["Si", 0.0, 0.0, 0.213], ["Si", 0.1667, 0.3333, 0.213], ["Si", 0.3333, 0.6667, 0.213], ["Si", 0.3333, 0.1667, 0.213], ["Si", 0.5, 0.5, 0.213], ["Si", 0.6667, 0.8333, 0.213], ["Si", 0.5, 1.0, 0.213], ["Si", 0.6667, 0.3333, 0.213], ["Si", 0.8333, 0.6667, 0.213], ["Si", 0.8333, 0.1667, 0.213], ["C", 0.1667, 0.6667, 0.2263], ["C", 0.3333, 0.0, 0.2263], ["C", 0.1667, 0.1667, 0.2263], ["C", 0.3333, 0.5, 0.2263], ["C", 0.5, 0.8333, 0.2263], ["C", 0.5, 0.3333, 0.2263], ["C", 0.6667, 0.6667, 0.2263], ["C", 0.8333, 0.0, 0.2263], ["C", 0.6667, 0.1667, 0.2263], ["C", 0.8333, 0.5, 0.2263], ["C", 0.0, 0.8333, 0.2263], ["C", 0.0, 0.3333, 0.2263], ["H", 0.1667, 0.6667, 0.2489], ["H", 0.3333, 0.0, 0.2489], ["H", 0.1667, 0.1667, 0.2489], ["H", 0.3333, 0.5, 0.2489], ["H", 0.5, 0.8333, 0.2489], ["H", 0.5, 0.3333, 0.2489], ["H", 0.6667, 0.6667, 0.2489], ["H", 0.8333, 0.0, 0.2489], ["H", 0.6667, 0.1667, 0.2489], ["H", 0.8333, 0.5, 0.2489], ["H", 0.0, 0.8333, 0.2489], ["H", 0.0, 0.3333, 0.2489], ["O", 0.5525, 0.2435, 0.9191], ["Si", 0.3246, 0.1887, 0.6465], ["O", 0.5577, 0.8771, 0.9141], ["N", 0.9295, 0.9697, 0.7079], ["O", 0.8255, 0.6708, 0.7106], ["O", 0.3431, 0.1743, 0.9604], ["N", 0.3545, 0.5414, 0.9171], ["Ga", 0.4102, 0.6949, 0.8433], ["Si", 0.3849, 0.8896, 0.8038], ["N", 0.187, 0.0268, 0.6609], ["Ga", 0.6961, 0.7311, 0.8345], ["Ga", 0.8763, 0.2033, 0.8884], ["Si", 0.1415, 0.2419, 0.7912], ["O", 0.58, 0.3604, 0.6928], ["O", 0.6355, 0.7896, 0.7004], ["Si", 0.9399, 0.4472, 0.7362], ["Si", 0.7977, 0.8034, 0.9501], ["Si", 0.9501, 0.8918, 0.789], ["O", 0.0192, 0.7523, 0.9122], ["N", 0.7711, 0.8383, 0.8], ["Si", 0.8469, 0.213, 0.7792], ["O", 0.1653, 0.8816, 0.8683], ["Ga", 0.0199, 0.7874, 0.8448], ["O", 0.6754, 0.1887, 0.67], ["O", 0.1616, 0.7349, 0.6605], ["Si", 0.5269, 0.0933, 0.6517], ["Ga", 0.624, 0.5435, 0.7012], ["O", 0.4864, 0.2211, 0.6477], ["O", 0.5602, 0.2451, 0.861], ["O", 0.3554, 0.6866, 0.7098], ["Si", 0.8407, 0.5046, 0.6288], ["N", 0.9414, 0.331, 0.8597], ["O", 0.5694, 0.781, 0.7532], ["Si", 0.6727, 0.8626, 0.8948], ["O", 0.7783, 0.0122, 0.8791], ["O", 0.1837, 0.3994, 0.7152], ["Ga", 0.9808, 0.6629, 0.9477], ["N", 0.1493, 0.8404, 0.6132], ["Si", 0.9059, 0.0854, 0.6381], ["O", 0.8148, 0.5073, 0.9206], ["O", 0.0002, 0.1753, 0.9163], ["O", 0.0611, 0.0678, 0.791], ["Si", 0.4898, 0.3136, 0.8809], ["Ga", 0.5826, 0.2295, 0.8216], ["O", 0.9137, 0.298, 0.7494], ["Si", 0.7188, 0.3461, 0.6852], ["Ga", 0.094, 0.1258, 0.6925], ["O", 0.772, 0.9945, 0.6606], ["O", 0.2785, 0.5495, 0.8672], ["O", 0.4358, 0.0561, 0.8091], ["Ga", 0.9667, 0.6382, 0.6888], ["O", 0.6913, 0.3371, 0.965], ["O", 0.2359, 0.3156, 0.762], ["Si", 0.1256, 0.9788, 0.6258], ["O", 0.2995, 0.6888, 0.6144], ["O", 0.5103, 0.0002, 0.9651], ["N", 0.0114, 0.7959, 0.8076], ["N", 0.317, 0.9762, 0.919], ["Si", 0.1734, 0.3584, 0.6485], ["Si", 0.504, 0.697, 0.724], ["O", 0.6741, 0.8256, 0.9667], ["O", 0.4862, 0.4919, 0.6109], ["Si", 0.2225, 0.8984, 0.6775], ["O", 0.5416, 0.3732, 0.8103], ["O", 0.1922, 0.3801, 0.9642], ["O", 0.7999, 0.3837, 0.7155], ["O", 0.1525, 0.8052, 0.9653], ["Si", 0.9515, 0.1011, 0.9461], ["O", 0.8528, 0.8191, 0.6614], ["N", 0.0062, 0.538, 0.6153], ["O", 0.4153, 0.3868, 0.8589], ["Ga", 0.7942, 0.6438, 0.898], ["Si", 0.79, 0.8942, 0.6849], ["N", 0.8246, 0.6735, 0.9646], ["O", 0.533, 0.8728, 0.8011], ["O", 0.8028, 0.2626, 0.9205], ["Si", 0.1853, 0.8409, 0.9], ["O", 0.5189, 0.027, 0.6194], ["Si", 0.7145, 0.3413, 0.9312], ["N", 0.9793, 0.9967, 0.6161], ["Ga", 0.0839, 0.7524, 0.7746], ["Ga", 0.9851, 0.3571, 0.9423], ["O", 0.2783, 0.8217, 0.7766], ["Si", 0.4299, 0.4126, 0.8242], ["Si", 0.3499, 0.5229, 0.9518], ["O", 0.0597, 0.5394, 0.7085], ["O", 0.3413, 0.2276, 0.9012], ["Si", 0.9099, 0.2933, 0.8272], ["N", 0.8402, 0.49, 0.6641], ["O", 0.0727, 0.4669, 0.9118], ["O", 0.3981, 0.969, 0.672], ["O", 0.2567, 0.7329, 0.902], ["N", 0.2742, 0.1364, 0.613], ["N", 0.582, 0.7384, 0.8666], ["N", 0.9646, 0.9667, 0.9606], ["Si", 0.3001, 0.3607, 0.7302], ["O", 0.8293, 0.6974, 0.8584], ["O", 0.2049, 0.5077, 0.6648], ["Si", 0.3763, 0.1492, 0.9276], ["O", 0.4891, 0.5889, 0.8208], ["O", 0.9981, 0.507, 0.9658], ["O", 0.1656, 0.3652, 0.6142], ["O", 0.3138, 0.7803, 0.8309], ["N", 0.4682, 0.52, 0.7241], ["O", 0.3446, 0.6636, 0.9659], ["Si", 0.2293, 0.5668, 0.8991], ["Si", 0.478, 0.4762, 0.6439], ["N", 0.7594, 0.7877, 0.9148], ["N", 0.0031, 0.274, 0.7994], ["Si", 0.7405, 0.7203, 0.6368], ["O", 0.9807, 0.5687, 0.7588], ["N", 0.8145, 0.6443, 0.6155], ["N", 0.0384, 0.2023, 0.6606], ["N", 0.6136, 0.599, 0.6603], ["O", 0.7102, 0.3581, 0.6135], ["N", 0.7635, 0.2572, 0.8061], ["N", 0.9851, 0.8456, 0.7565], ["O", 0.4803, 0.505, 0.9655], ["O", 0.6759, 0.7997, 0.6153], ["O", 0.759, 0.0454, 0.7687], ["Si", 0.2099, 0.542, 0.6991], ["Ga", 0.427, 0.8973, 0.9335], ["O", 0.596, 0.4825, 0.894], ["Si", 0.6582, 0.8813, 0.7809], ["N", 0.098, 0.8276, 0.7032], ["Si", 0.9631, 0.8391, 0.7224], ["Si", 0.1581, 0.6951, 0.6269], ["O", 0.2635, 0.3165, 0.815], ["O", 0.8479, 0.1582, 0.6148], ["Ga", 0.465, 0.5494, 0.8859], ["N", 0.8908, 0.1866, 0.9657], ["N", 0.3255, 0.3435, 0.6561], ["O", 0.263, 0.2148, 0.7124]]}, "structure_after_r2scan": {"lattice_angstrom": [[9.228, 5.328, 0.0], [-9.228, 5.328, 0.0], [0.0, 0.0, 47.287]], "sites_fractional": [["Si", 0.9999, 0.504, 0.5788], ["Si", 0.1628, 0.8362, 0.5771], ["Si", 0.9909, 0.0006, 0.5792], ["Si", 0.1644, 0.3379, 0.58], ["Si", 0.3279, 0.6709, 0.5801], ["Si", 0.323, 0.1627, 0.579], ["Si", 0.4956, 0.4978, 0.5771], ["Si", 0.6653, 0.8245, 0.5813], ["Si", 0.5025, 0.0045, 0.5836], ["Si", 0.6719, 0.3358, 0.5794], ["Si", 0.8297, 0.6631, 0.5792], ["Si", 0.8334, 0.1643, 0.5807], ["C", 0.165, 0.669, 0.5649], ["C", 0.3357, 0.0013, 0.5667], ["C", 0.1603, 0.1692, 0.5658], ["C", 0.3305, 0.5037, 0.5664], ["C", 0.5009, 0.8353, 0.5696], ["C", 0.4979, 0.3298, 0.5672], ["C", 0.6639, 0.6631, 0.5655], ["C", 0.8254, 0.996, 0.5665], ["C", 0.6667, 0.1659, 0.5679], ["C", 0.8334, 0.5009, 0.565], ["C", 0.9949, 0.8349, 0.5657], ["C", 0.997, 0.3337, 0.567], ["Si", 0.1663, 0.6669, 0.5257], ["Si", 0.335, 0.0005, 0.5266], ["Si", 0.165, 0.1673, 0.5262], ["Si", 0.3323, 0.501, 0.5263], ["Si", 0.5006, 0.8343, 0.5275], ["Si", 0.4998, 0.3321, 0.5265], ["Si", 0.6667, 0.6666, 0.526], ["Si", 0.8317, 0.9991, 0.5265], ["Si", 0.6664, 0.166, 0.5271], ["Si", 0.8336, 0.5004, 0.5258], ["Si", 0.9986, 0.8336, 0.526], ["Si", 0.9991, 0.3331, 0.5266], ["C", 0.1667, 0.5, 0.5131], ["C", 0.3333, 0.8333, 0.5131], ["C", 0.1667, 1.0, 0.5131], ["C", 0.3333, 0.3333, 0.5131], ["C", 0.5, 0.6667, 0.5131], ["C", 0.5, 0.1667, 0.5131], ["C", 0.6667, 0.5, 0.5131], ["C", 0.8333, 0.8333, 0.5131], ["C", 0.6667, 1.0, 0.5131], ["C", 0.8333, 0.3333, 0.5131], ["C", 0.0, 0.6667, 0.5131], ["C", 0.0, 0.1667, 0.5131], ["Si", 0.1667, 0.5, 0.473], ["Si", 0.3333, 0.8333, 0.473], ["Si", 0.1667, 1.0, 0.473], ["Si", 0.3333, 0.3333, 0.473], ["Si", 0.5, 0.6667, 0.473], ["Si", 0.5, 0.1667, 0.473], ["Si", 0.6667, 0.5, 0.473], ["Si", 0.8333, 0.8333, 0.473], ["Si", 0.6667, 1.0, 0.473], ["Si", 0.8333, 0.3333, 0.473], ["Si", 0.0, 0.6667, 0.473], ["Si", 0.0, 0.1667, 0.473], ["C", 0.1667, 0.6667, 0.4597], ["C", 0.3333, 0.0, 0.4597], ["C", 0.1667, 0.1667, 0.4597], ["C", 0.3333, 0.5, 0.4597], ["C", 0.5, 0.8333, 0.4597], ["C", 0.5, 0.3333, 0.4597], ["C", 0.6667, 0.6667, 0.4597], ["C", 0.8333, 0.0, 0.4597], ["C", 0.6667, 0.1667, 0.4597], ["C", 0.8333, 0.5, 0.4597], ["C", 0.0, 0.8333, 0.4597], ["C", 0.0, 0.3333, 0.4597], ["Si", 0.1667, 0.6667, 0.4198], ["Si", 0.3333, 0.0, 0.4198], ["Si", 0.1667, 0.1667, 0.4198], ["Si", 0.3333, 0.5, 0.4198], ["Si", 0.5, 0.8333, 0.4198], ["Si", 0.5, 0.3333, 0.4198], ["Si", 0.6667, 0.6667, 0.4198], ["Si", 0.8333, 0.0, 0.4198], ["Si", 0.6667, 0.1667, 0.4198], ["Si", 0.8333, 0.5, 0.4198], ["Si", 0.0, 0.8333, 0.4198], ["Si", 0.0, 0.3333, 0.4198], ["C", 1.0, 0.5, 0.4066], ["C", 0.1667, 0.8333, 0.4066], ["C", 0.0, 0.0, 0.4066], ["C", 0.1667, 0.3333, 0.4066], ["C", 0.3333, 0.6667, 0.4066], ["C", 0.3333, 0.1667, 0.4066], ["C", 0.5, 0.5, 0.4066], ["C", 0.6667, 0.8333, 0.4066], ["C", 0.5, 1.0, 0.4066], ["C", 0.6667, 0.3333, 0.4066], ["C", 0.8333, 0.6667, 0.4066], ["C", 0.8333, 0.1667, 0.4066], ["Si", 1.0, 0.5, 0.3665], ["Si", 0.1667, 0.8333, 0.3665], ["Si", 0.0, 0.0, 0.3665], ["Si", 0.1667, 0.3333, 0.3665], ["Si", 0.3333, 0.6667, 0.3665], ["Si", 0.3333, 0.1667, 0.3665], ["Si", 0.5, 0.5, 0.3665], ["Si", 0.6667, 0.8333, 0.3665], ["Si", 0.5, 1.0, 0.3665], ["Si", 0.6667, 0.3333, 0.3665], ["Si", 0.8333, 0.6667, 0.3665], ["Si", 0.8333, 0.1667, 0.3665], ["C", 0.1667, 0.6667, 0.3532], ["C", 0.3333, 0.0, 0.3532], ["C", 0.1667, 0.1667, 0.3532], ["C", 0.3333, 0.5, 0.3532], ["C", 0.5, 0.8333, 0.3532], ["C", 0.5, 0.3333, 0.3532], ["C", 0.6667, 0.6667, 0.3532], ["C", 0.8333, 0.0, 0.3532], ["C", 0.6667, 0.1667, 0.3532], ["C", 0.8333, 0.5, 0.3532], ["C", 0.0, 0.8333, 0.3532], ["C", 0.0, 0.3333, 0.3532], ["H", 0.1667, 0.6667, 0.3306], ["H", 0.3333, 0.0, 0.3306], ["H", 0.1667, 0.1667, 0.3306], ["H", 0.3333, 0.5, 0.3306], ["H", 0.5, 0.8333, 0.3306], ["H", 0.5, 0.3333, 0.3306], ["H", 0.6667, 0.6667, 0.3306], ["H", 0.8333, 0.0, 0.3306], ["H", 0.6667, 0.1667, 0.3306], ["H", 0.8333, 0.5, 0.3306], ["H", 0.0, 0.8333, 0.3306], ["H", 0.0, 0.3333, 0.3306], ["Si", 0.0024, 0.5021, 0.0014], ["Si", 0.1657, 0.8289, 0.9993], ["Si", 0.9952, 0.9914, 0.9986], ["Si", 0.1714, 0.3394, 0.9999], ["Si", 0.3363, 0.6677, 0.0014], ["Si", 0.3373, 0.1655, 0.9961], ["Si", 0.5015, 0.4999, 0.0008], ["Si", 0.6668, 0.8309, 0.0013], ["Si", 0.5035, 0.9986, 0.9989], ["Si", 0.6738, 0.3328, 0.9993], ["Si", 0.8315, 0.6654, 0.0008], ["Si", 0.843, 0.1677, 0.0004], ["C", 0.1697, 0.6664, 0.0139], ["C", 0.3347, 1.0, 0.0113], ["C", 0.1676, 0.1656, 0.0095], ["C", 0.3359, 0.5002, 0.0145], ["C", 0.5018, 0.8335, 0.0136], ["C", 0.5028, 0.3311, 0.0113], ["C", 0.6658, 0.6644, 0.0144], ["C", 0.8345, 0.9979, 0.0137], ["C", 0.6715, 0.1658, 0.0124], ["C", 0.835, 0.5001, 0.0136], ["C", 0.0012, 0.8323, 0.0136], ["C", 0.0051, 0.3371, 0.0139], ["Si", 0.1672, 0.6666, 0.0534], ["Si", 0.3333, 0.0004, 0.0521], ["Si", 0.1667, 0.166, 0.0519], ["Si", 0.3334, 0.5001, 0.0537], ["Si", 0.5003, 0.8336, 0.0533], ["Si", 0.5003, 0.3324, 0.0523], ["Si", 0.6663, 0.6661, 0.0536], ["Si", 0.8334, 0.9995, 0.0533], ["Si", 0.6675, 0.1663, 0.0527], ["Si", 0.8334, 0.5001, 0.0533], ["Si", 0.0003, 0.8337, 0.0531], ["Si", 0.0012, 0.3345, 0.0535], ["C", 0.1667, 0.5, 0.0664], ["C", 0.3333, 0.8333, 0.0664], ["C", 0.1667, 1.0, 0.0664], ["C", 0.3333, 0.3333, 0.0664], ["C", 0.5, 0.6667, 0.0664], ["C", 0.5, 0.1667, 0.0664], ["C", 0.6667, 0.5, 0.0664], ["C", 0.8333, 0.8333, 0.0664], ["C", 0.6667, 1.0, 0.0664], ["C", 0.8333, 0.3333, 0.0664], ["C", 0.0, 0.6667, 0.0664], ["C", 0.0, 0.1667, 0.0664], ["Si", 0.1667, 0.5, 0.1065], ["Si", 0.3333, 0.8333, 0.1065], ["Si", 0.1667, 1.0, 0.1065], ["Si", 0.3333, 0.3333, 0.1065], ["Si", 0.5, 0.6667, 0.1065], ["Si", 0.5, 0.1667, 0.1065], ["Si", 0.6667, 0.5, 0.1065], ["Si", 0.8333, 0.8333, 0.1065], ["Si", 0.6667, 1.0, 0.1065], ["Si", 0.8333, 0.3333, 0.1065], ["Si", 0.0, 0.6667, 0.1065], ["Si", 0.0, 0.1667, 0.1065], ["C", 0.1667, 0.6667, 0.1198], ["C", 0.3333, 0.0, 0.1198], ["C", 0.1667, 0.1667, 0.1198], ["C", 0.3333, 0.5, 0.1198], ["C", 0.5, 0.8333, 0.1198], ["C", 0.5, 0.3333, 0.1198], ["C", 0.6667, 0.6667, 0.1198], ["C", 0.8333, 0.0, 0.1198], ["C", 0.6667, 0.1667, 0.1198], ["C", 0.8333, 0.5, 0.1198], ["C", 0.0, 0.8333, 0.1198], ["C", 0.0, 0.3333, 0.1198], ["Si", 0.1667, 0.6667, 0.1597], ["Si", 0.3333, 0.0, 0.1597], ["Si", 0.1667, 0.1667, 0.1597], ["Si", 0.3333, 0.5, 0.1597], ["Si", 0.5, 0.8333, 0.1597], ["Si", 0.5, 0.3333, 0.1597], ["Si", 0.6667, 0.6667, 0.1597], ["Si", 0.8333, 0.0, 0.1597], ["Si", 0.6667, 0.1667, 0.1597], ["Si", 0.8333, 0.5, 0.1597], ["Si", 0.0, 0.8333, 0.1597], ["Si", 0.0, 0.3333, 0.1597], ["C", 1.0, 0.5, 0.1729], ["C", 0.1667, 0.8333, 0.1729], ["C", 0.0, 0.0, 0.1729], ["C", 0.1667, 0.3333, 0.1729], ["C", 0.3333, 0.6667, 0.1729], ["C", 0.3333, 0.1667, 0.1729], ["C", 0.5, 0.5, 0.1729], ["C", 0.6667, 0.8333, 0.1729], ["C", 0.5, 1.0, 0.1729], ["C", 0.6667, 0.3333, 0.1729], ["C", 0.8333, 0.6667, 0.1729], ["C", 0.8333, 0.1667, 0.1729], ["Si", 1.0, 0.5, 0.213], ["Si", 0.1667, 0.8333, 0.213], ["Si", 0.0, 0.0, 0.213], ["Si", 0.1667, 0.3333, 0.213], ["Si", 0.3333, 0.6667, 0.213], ["Si", 0.3333, 0.1667, 0.213], ["Si", 0.5, 0.5, 0.213], ["Si", 0.6667, 0.8333, 0.213], ["Si", 0.5, 1.0, 0.213], ["Si", 0.6667, 0.3333, 0.213], ["Si", 0.8333, 0.6667, 0.213], ["Si", 0.8333, 0.1667, 0.213], ["C", 0.1667, 0.6667, 0.2263], ["C", 0.3333, 0.0, 0.2263], ["C", 0.1667, 0.1667, 0.2263], ["C", 0.3333, 0.5, 0.2263], ["C", 0.5, 0.8333, 0.2263], ["C", 0.5, 0.3333, 0.2263], ["C", 0.6667, 0.6667, 0.2263], ["C", 0.8333, 0.0, 0.2263], ["C", 0.6667, 0.1667, 0.2263], ["C", 0.8333, 0.5, 0.2263], ["C", 0.0, 0.8333, 0.2263], ["C", 0.0, 0.3333, 0.2263], ["H", 0.1667, 0.6667, 0.2489], ["H", 0.3333, 0.0, 0.2489], ["H", 0.1667, 0.1667, 0.2489], ["H", 0.3333, 0.5, 0.2489], ["H", 0.5, 0.8333, 0.2489], ["H", 0.5, 0.3333, 0.2489], ["H", 0.6667, 0.6667, 0.2489], ["H", 0.8333, 0.0, 0.2489], ["H", 0.6667, 0.1667, 0.2489], ["H", 0.8333, 0.5, 0.2489], ["H", 0.0, 0.8333, 0.2489], ["H", 0.0, 0.3333, 0.2489], ["O", 0.5536, 0.2388, 0.9195], ["Si", 0.3246, 0.1804, 0.6467], ["O", 0.5662, 0.8769, 0.914], ["N", 0.9322, 0.9591, 0.7082], ["O", 0.828, 0.6595, 0.7107], ["O", 0.3452, 0.1719, 0.9607], ["N", 0.3602, 0.5383, 0.9175], ["Ga", 0.4142, 0.6867, 0.8427], ["Si", 0.3855, 0.8757, 0.8035], ["N", 0.1864, 0.018, 0.6613], ["Ga", 0.6998, 0.7212, 0.8347], ["Ga", 0.8825, 0.1972, 0.888], ["Si", 0.142, 0.2279, 0.7911], ["O", 0.5817, 0.3504, 0.6928], ["O", 0.6387, 0.7794, 0.7011], ["Si", 0.9399, 0.4331, 0.7362], ["Si", 0.7982, 0.7992, 0.95], ["Si", 0.9522, 0.878, 0.7892], ["O", 0.0231, 0.7466, 0.9121], ["N", 0.7733, 0.8258, 0.8001], ["Si", 0.8463, 0.1988, 0.7793], ["O", 0.1708, 0.8732, 0.8682], ["Ga", 0.0253, 0.7791, 0.8448], ["O", 0.675, 0.1782, 0.6698], ["O", 0.1622, 0.7263, 0.6603], ["Si", 0.5264, 0.0837, 0.6517], ["Ga", 0.6272, 0.5336, 0.7013], ["O", 0.4857, 0.2111, 0.6478], ["O", 0.5568, 0.2319, 0.8613], ["O", 0.3573, 0.6745, 0.7104], ["Si", 0.8405, 0.4983, 0.6289], ["N", 0.9466, 0.3239, 0.8595], ["O", 0.5694, 0.7669, 0.7537], ["Si", 0.6769, 0.8572, 0.8942], ["O", 0.7831, 0.0061, 0.8784], ["O", 0.1859, 0.388, 0.7156], ["Ga", 0.9814, 0.6604, 0.9477], ["N", 0.149, 0.8344, 0.6135], ["Si", 0.9056, 0.0783, 0.6384], ["O", 0.8143, 0.5033, 0.9212], ["O", 0.001, 0.1683, 0.9159], ["O", 0.0636, 0.0539, 0.7915], ["Si", 0.4899, 0.3065, 0.8806], ["Ga", 0.5807, 0.2158, 0.8217], ["O", 0.9129, 0.2837, 0.7494], ["Si", 0.7199, 0.3361, 0.6849], ["Ga", 0.0954, 0.1138, 0.6922], ["O", 0.7737, 0.9859, 0.6613], ["O", 0.2838, 0.546, 0.8677], ["O", 0.4357, 0.0418, 0.8091], ["Ga", 0.9689, 0.6258, 0.6892], ["O", 0.6935, 0.3324, 0.9652], ["O", 0.2361, 0.301, 0.7619], ["Si", 0.1239, 0.9713, 0.6262], ["O", 0.2996, 0.6828, 0.6144], ["O", 0.5119, 0.9955, 0.9651], ["N", 0.0135, 0.7819, 0.8077], ["N", 0.3192, 0.9728, 0.9194], ["Si", 0.1739, 0.3494, 0.6487], ["Si", 0.5062, 0.6846, 0.7244], ["O", 0.6746, 0.8208, 0.9668], ["O", 0.4823, 0.4884, 0.6114], ["Si", 0.2222, 0.8881, 0.6774], ["O", 0.5416, 0.3604, 0.8106], ["O", 0.1947, 0.3776, 0.9645], ["O", 0.8012, 0.3716, 0.7153], ["O", 0.15, 0.8034, 0.9658], ["Si", 0.9531, 0.0981, 0.9459], ["O", 0.8539, 0.8103, 0.6614], ["N", 0.006, 0.5332, 0.6153], ["O", 0.4147, 0.3776, 0.8587], ["Ga", 0.7959, 0.6381, 0.8978], ["Si", 0.7923, 0.8846, 0.6853], ["N", 0.8256, 0.6707, 0.9649], ["O", 0.5345, 0.8591, 0.8017], ["O", 0.8054, 0.2597, 0.9204], ["Si", 0.1898, 0.836, 0.9002], ["O", 0.5181, 0.0189, 0.6193], ["Si", 0.7159, 0.3364, 0.9313], ["N", 0.978, 0.99, 0.6165], ["Ga", 0.0862, 0.7392, 0.7745], ["Ga", 0.9854, 0.3561, 0.9423], ["O", 0.2807, 0.8071, 0.7762], ["Si", 0.4302, 0.4017, 0.8239], ["Si", 0.3519, 0.5197, 0.9522], ["O", 0.0614, 0.5265, 0.7087], ["O", 0.3429, 0.2244, 0.9016], ["Si", 0.9111, 0.2803, 0.8271], ["N", 0.8413, 0.4803, 0.6641], ["O", 0.0784, 0.4634, 0.9122], ["O", 0.3985, 0.9608, 0.6723], ["O", 0.2636, 0.7303, 0.9034], ["N", 0.2721, 0.1292, 0.6134], ["N", 0.5854, 0.7311, 0.8665], ["N", 0.9632, 0.9635, 0.961], ["Si", 0.3022, 0.3478, 0.7302], ["O", 0.8344, 0.6916, 0.8586], ["O", 0.2071, 0.4986, 0.6651], ["Si", 0.378, 0.1457, 0.9278], ["O", 0.4906, 0.5778, 0.8208], ["O", 0.9983, 0.5048, 0.966], ["O", 0.1656, 0.3592, 0.6145], ["O", 0.3119, 0.7662, 0.8305], ["N", 0.4705, 0.5078, 0.7244], ["O", 0.3453, 0.6592, 0.9663], ["Si", 0.2351, 0.5638, 0.8995], ["Si", 0.4777, 0.4703, 0.6442], ["N", 0.7612, 0.7817, 0.9148], ["N", 0.0025, 0.2584, 0.7994], ["Si", 0.7401, 0.7138, 0.6368], ["O", 0.9814, 0.554, 0.759], ["N", 0.8139, 0.6379, 0.6158], ["N", 0.0391, 0.1939, 0.6608], ["N", 0.6146, 0.5918, 0.6607], ["O", 0.7097, 0.3523, 0.6135], ["N", 0.7636, 0.243, 0.8065], ["N", 0.9871, 0.8322, 0.7567], ["O", 0.4817, 0.5023, 0.9662], ["O", 0.6761, 0.7948, 0.6156], ["O", 0.7582, 0.0313, 0.7689], ["Si", 0.2123, 0.5304, 0.6995], ["Ga", 0.4346, 0.898, 0.9325], ["O", 0.5977, 0.4755, 0.8933], ["Si", 0.6595, 0.8675, 0.7812], ["N", 0.1008, 0.8153, 0.7036], ["Si", 0.9658, 0.8282, 0.7225], ["Si", 0.1581, 0.6887, 0.6266], ["O", 0.2636, 0.3047, 0.815], ["O", 0.8468, 0.1517, 0.6153], ["Ga", 0.466, 0.5427, 0.8856], ["N", 0.8968, 0.1863, 0.9657], ["N", 0.3266, 0.3354, 0.6564], ["O", 0.2646, 0.2027, 0.7121]]}, "definitions": "The barrier for holes is the channel's valence edge less the insulator's, and that for electrons is the insulator's conduction edge less the channel's. By our own rule, the glass's valence edge passes over one filled level for every 20 anions, which in oxides usually puts it 0.2 to 0.7 eV under the highest, and with nitrogen can put it further. Its conduction edge passes over up to as many empty levels that are spread over fewer than ten atoms.", "run_times": ["r²SCAN and HSE06 on the channel's crystal (8 atoms): 8 s on 16 vCPUs (Intel Xeon).", "melt, quench and vibrations of the glass with PET-MAD, 6 runs (123 atoms): 2,145 to 3,449 s each on 4 vCPUs (AMD EPYC).", "r²SCAN relaxation of the glass in the DFT code, 6 runs (123 atoms): 153 to 529 s each on 16 vCPUs (AMD EPYC, Intel Xeon).", "levels of the glass in the DFT code, once with HSE06 and twice with dielectric-dependent PBE0, 6 runs (123 atoms): 252 to 461 s each on 16 vCPUs (AMD EPYC, Intel Xeon).", "melt and quench of the insulator on the channel with PET-MAD, 10 runs (301 atoms): 1,266 to 3,832 s each on 16 vCPUs (AMD EPYC, Intel Xeon).", "r²SCAN relaxation of the stack in the DFT code, 10 runs (397 atoms): 159 to 298 s each on 16 vCPUs (AMD EPYC, Intel Xeon)."]}